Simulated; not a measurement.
{"formula": "Nb4AuGeC2", "space_group": "P-6m2", "property": "orbital make-up of the electronic states", "method": {"name": "r²SCAN, with Löwdin's projections of the states", "program": "our DFT code", "known_error": "In our tests on 61 crystals, our DFT code and VASP agreed within 0.05 eV on a centre and 1 point on a share nine times in ten, but another choice of orbitals often changes a share by 10 to 60% of itself, and typically moves a centre by 0.1 eV, or by 0.3 for an early metal's d and 0.7 for a metal's p."}, "notes": ["Our DFT code projects the states on free atoms' orbitals, made orthogonal by Löwdin's method, and our own script averages over energy, so counts and shares are approximate.", "A shell's centre is the mean energy of the middle 80% of its filled states, over all its element's atoms, and its marks are the means around their 10% and 90% points. Its count includes its share of the bonds, so a formally empty shell has one too.", "Energies are from the Fermi level, and states are counted down to −12 eV, or −17 for Nb 4d, Ge 4s, Ge 4p and C 2p. A shell may have gaps between its marks, so its centre is a mean and needn't be a level. Weight in a distant band can pull a mark far out, and the centre too.", "Densities of states are of both spins, and are converged to about 5%, except beside narrow peaks and in dips. Those at the Fermi level are averaged over about 0.1 eV, so beside a steep edge they take in its tail.", "The rest of the states lies in shells that aren't named, such as most elements' outer s, or in no orbital, as between the atoms. Most metals' empty p shells aren't projected on, so their neighbours' counts and shares take in part of that weight.", "These states are calculated without spin–orbit coupling, which would split Au 5d."], "structure": {"cell": {"a": 3.222, "c": 13.09}, "sites": [["Nb", "2g", 0, 0, 0.3473], ["Nb", "2h", "1/3", "2/3", 0.1698], ["Au", "1a", 0, 0, 0], ["Ge", "1d", "1/3", "2/3", 0.5], ["C", "2i", "2/3", "1/3", 0.2563]], "relaxed_in": "r²SCAN", "starting_structure": "a calculated one from the Open Quantum Materials Database"}, "values": {"filled_shells": {"Nb 4d": {"electrons_per_atom": 4.1, "centre_eV": -3.29, "lower_mark_eV": null, "upper_mark_eV": -0.6}, "Au 5d": {"electrons_per_atom": 9.5, "centre_eV": -4.72, "lower_mark_eV": -5.8, "upper_mark_eV": -3.1}, "Ge 4s": {"electrons_per_atom": 1.4, "centre_eV": -9.05, "lower_mark_eV": -10.7, "upper_mark_eV": -5.4}, "Ge 4p": {"electrons_per_atom": 2.7, "centre_eV": -3.3, "lower_mark_eV": -6.7, "upper_mark_eV": -1.1}, "C 2p": {"electrons_per_atom": 3.2, "centre_eV": -4.66, "lower_mark_eV": -6.1, "upper_mark_eV": -3.2}}, "states_at_the_fermi_level_per_eV_per_atom": 0.62, "mean_states_per_eV_per_atom_in_ranges_from_the_fermi_level": {"−1.5 to 0 eV": 0.5, "−0.3 to 0 eV": 0.41, "0 to 0.3 eV": 0.51, "0 to 1.5 eV": 0.5}, "shares_at_the_fermi_level_percent": {"Nb 4d": 66, "Ge 4p": 11, "C 2p": 8, "Au 5d": 5, "Ge 4s": 2, "the rest": 8}, "states_at_the_fermi_level_per_eV_per_atom_of_its_element": {"Nb 4d": 0.82, "Au 5d": 0.24, "Ge 4s": 0.098, "Ge 4p": 0.54, "C 2p": 0.19}}, "ground_state": {"method": "r²SCAN", "program": "our DFT code", "energy_above_hull_meV_per_atom": 55, "magnetic_order": "none"}, "notes_on_the_results": {"notes": ["Part of Nb 4d lies far down, among the s bands, which pull its lower mark down to −7.9 eV, so that isn't given as a value.", "Within 1.5 eV of the Fermi level the density of states, per eV and atom and averaged over about 0.1 eV, is highest (0.69) at +1.10 eV. Within 1.5 eV of the Fermi level it is lowest (0.32) at −0.20 eV."]}, "run_times": {"this_property": ["Our DFT code, r²SCAN single point with density of states (8 atoms, 507 k-points, 2,645-point k-mesh for the density of states): 43 s on 4 vCPUs (AMD EPYC)."]}}